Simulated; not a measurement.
{"formula": "Y7ScO12", "space_group": "C2/c", "property": "vacancy", "of": {"defect": "Y vacancy", "site": ["Y", "4e", 0, 0.2203, 0.25], "charge": 0}, "method": {"name": "r²SCAN supercell, relaxed in a fixed cell", "program": "dft", "known_error": "In 25 pure metals the vacancy's energy was 0.3 eV from the measured one on average and up to 1.1 eV off, and five vacancies other than O's in compounds with a gap were 0.2 to 1.1 eV too low; no alloy or metallic compound was checked, and of magnetic compounds only two oxides, whose O vacancies were 0.3 and 0.9 eV too high."}, "notes": ["It is in a supercell of 80 atoms that repeats every 10.5 Å.", "In the compound the chemical potential of Y is at most its element's, and wherever it is lower, the vacancy costs less by as much.", "Only the neutral defect was calculated, though in a crystal with a gap a charged one may cost less.", "An element's sites are numbered in the order in which the structure lists them.", "The remaining notes are on the crystal's structure and ground state.", "The gap in r²SCAN is typically 20 to 30% too narrow, by our tests."], "caution": "Some of these results are doubtful; see the notes after them.", "structure": {"cell": {"a": 14.833, "b": 10.518, "c": 10.51, "beta": 134.84}, "sites": [["Y", "4a", 0, 0, 0], ["Y", "4e", 0, 0.2203, 0.25], ["Y", "4e", 0, 0.7117, 0.25], ["Y", "8f", 0.216, 0.2514, 0.7176], ["Y", "8f", 0.2461, 0.4981, 0.5302], ["Sc", "4b", 0, 0.5, 0], ["O", "8f", 0.0903, 0.3738, 0.4571], ["O", "8f", 0.1003, 0.1314, 0.7436], ["O", "8f", 0.1262, 0.364, 0.0338], ["O", "8f", 0.1314, 0.1403, 0.2296], ["O", "8f", 0.1356, 0.41, 0.7628], ["O", "8f", 0.1408, 0.1008, 0.5104]], "relaxed_in": "r²SCAN", "starting_structure": "an ordered model of a disordered alloy, made by putting other elements into a structure from the Materials Project or the Crystallography Open Database and relaxing it with the learned potential PET-OMat"}, "values": {"formation_energy_with_its_atom_put_in_its_element_eV": 13.73, "the_same_with_no_atom_moved_eV": 15.61, "element_as": "hcp Y (space group P6_3/mmc, ferromagnetic in r²SCAN, unlike the real metal; the moments lower that metal by about 40 meV per Y atom)", "change_of_net_moment_muB": 1.0}, "ground_state": {"method": "r²SCAN", "program": "dft", "energy_above_hull_meV_per_atom": 14, "magnetic_order": "none"}, "notes_on_the_results": {"notes": ["Of the sites that DFT relaxed, the cheapest is Y2.", "Relaxing moves the nearest atoms: 6 O by between 0.28 Å inwards and 0.32 Å outwards. That counts only the distance from the site, and the whole move is up to 0.92 Å. The distances that shorten by 0.4 Å or more, to under 3.6 Å, are 1 O–O from 3.11 to 1.33 Å, 2 O–Y from 3.88 to 3.37 Å, 2 O–Y from 4.10 to 3.39 Å, 2 O–Sc from 4.19 to 3.48 Å and 2 O–O from 3.42 to 3.01 Å.", "The crystal's gap in r²SCAN is 4.53 eV, and the vacancy leaves 2.0 electrons in it, about 0.3 eV above the valence band, and 1.0 empty states in it, about 1.6 eV above the valence band. Further filled levels lie up to about 0.2 eV above the valence band.", "Many real oxides, nitrides and halides trap a hole on one or two anions beside a cation's vacancy, and a functional without exact exchange tends to spread it. So such a vacancy's empty levels may lie much deeper in the gap, and nothing here shows that it is a shallow acceptor.", "A learned potential (PET-OMat) gave DFT its first guesses. It also pushed the atoms around this vacancy to look for other minima, and found six low ones, of which DFT took the four lowest. One of those led DFT to the form that counts. Such a search can miss a still lower one. 12 further starting structures for DFT, on three of the sites, had a new bond between two of the vacancy's anions. Those gave no clearly lower form. Also relaxed: Y4 from a pushed guess, 0.02 eV higher (its largest move is O's 1.00 Å, its shortest new contact is O–O at 1.33 Å and its highest filled level lies about 0.4 eV above the valence band); Y5 from a pushed guess, 0.04 eV higher (its largest move is O's 1.00 Å, its shortest new contact is O–O at 1.33 Å and its highest filled level lies about 0.4 eV above the valence band); Y3 from a pushed guess, 0.12 eV higher (its largest move is O's 0.91 Å, its shortest new contact is O–O at 1.33 Å and its highest filled level lies about 0.5 eV above the valence band); Y3 from another pushed guess, 0.37 eV higher; Y5 from another pushed guess, 0.43 eV higher; Y3 from another pushed guess, 0.46 eV higher; Y5 from another pushed guess, 0.48 eV higher; Y1 from a pushed guess, 0.55 eV higher; Y4 from another pushed guess, 0.58 eV higher; Y1 from another pushed guess, 0.61 eV higher; Y3 from another pushed guess, 0.61 eV higher; Y5 from another pushed guess, 0.62 eV higher; and 24 more."]}, "run_times": {"this_property": ["The learned potential PET-OMat, relaxations of a supercell with a vacancy (79 atoms, 5 defect positions): 3.8 min on 16 vCPUs (AMD EPYC).", "r²SCAN relaxation in a fixed cell, 117 runs (4 k-points): from 20 s (80 atoms, 5 steps) to 3.4 min (79 atoms, spin-polarised, 23 steps) on 16 vCPUs, summing to 2.0 h.", "r²SCAN single point, 134 runs: from 18 s (40 atoms, 54 k-points) to 3.1 min (79 atoms, 3×3×3 k-mesh, spin-polarised) on 16 vCPUs (AMD EPYC), summing to 79 min.", "r²SCAN single point (40 atoms, 2×2×2 k-mesh): 21 s on 4 vCPUs (AMD EPYC).", "Together these used 54 vCPU-hours.", "Its runs, timed or not, include those on the perfect crystal, but not any shared ones behind its element's energy."]}}